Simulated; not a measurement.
{"formula": "As2TeSe2", "space_group": "R3m", "property": "band gap under pressure", "method": {"name": "r²SCAN+rVV10, from cells of slightly less and more volume with the shape and atoms relaxed, at 0 K", "program": "our DFT code", "known_error": "In our tests of r²SCAN on nine mostly stiff crystals without moments, the gap's dE/d ln V was on average 1.0 eV from the measured one and its dE/dP 7 meV per GPa, though a soft crystal's error per GPa can be many times that."}, "notes": ["Its molecules, chains or layers are only weakly bound to one another, so the modulus, and any slope per GPa, is rough.", "The slopes leave out spin–orbit coupling, which can change them.", "The remaining notes are on the crystal's structure and ground state.", "Without spin–orbit coupling, a narrow gap in r²SCAN+rVV10 of a compound of Sb, Te, Hg or Tl can be too wide as well as too narrow.", "With spin–orbit coupling a gap in r²SCAN+rVV10 is usually too narrow, so it needn't be nearer the real one than the gap without."], "values": {"gap_slope_with_pressure_meV_per_GPa": -40.0, "gap_slope_with_log_volume_eV": 1.35, "least_direct_gap_slope_with_log_volume_eV": 4.28, "hydrostatic_bulk_modulus_GPa": 33.8}, "structure": {"cell": {"a": 3.866, "c": 28.67}, "sites": [["As", "3a", 0, 0, 0], ["As", "3a", 0, 0, 0.214], ["Te", "3a", 0, 0, 0.3909], ["Se", "3a", 0, 0, 0.6059], ["Se", "3a", 0, 0, 0.8313]], "relaxed_in": "r²SCAN+rVV10", "starting_structure": "a calculated one from the Alexandria database"}, "ground_state": {"method": "r²SCAN+rVV10", "program": "our DFT code", "energy_above_hull_meV_per_atom": 21, "band_gap_eV": 0.65, "band_gap_with_spin_orbit_eV": 0.49, "magnetic_order": "none"}, "repeats": [{"of": "a calculation under pressure", "report": ["This is VASP's calculation of the response to pressure, in r²SCAN+rVV10, after the crystal was relaxed again.", "Under pressure: with 2% less and more volume (steps of 0.02 in ln V), and the shape and atoms relaxed, the pressure changes by +0.73 and −0.59 GPa, which is a bulk modulus of 33.1 GPa.", "The r²SCAN+rVV10 gap changes by −29 meV when squeezed and by +25 meV when stretched, so dE/d ln V is 1.33 eV and dE/dP is −40.2 meV per GPa.", "The least direct gap changes by −87 meV when squeezed and by +83 meV when stretched, so its dE/d ln V is 4.25 eV and its dE/dP is −128.6 meV per GPa.", "To allow for noise, this repeat takes a kink 1.5 times as large as a first run would. It may leave a strained cell's shape less fully relaxed, and doesn't refine its search for the band edges."], "run_times": {"this_calculation": ["The learned potential PET-OMat, finite-difference Hessian to precondition DFT's relaxation, 4 runs (5 atoms): 9 to 11 s each on 4 vCPUs (AMD EPYC), summing to 42 s."]}}], "notes_on_the_results": {"notes": ["With 2% less and more volume (steps of 0.02 in ln V), and the shape and atoms relaxed, the pressure changes by +0.75 and −0.60 GPa, which is a bulk modulus of 33.8 GPa. Each 1% of volume changes a by 0.14% and c by 0.73%.", "The r²SCAN+rVV10 gap changes by −28 meV when squeezed and by +26 meV when stretched, so dE/d ln V is 1.35 eV and dE/dP is −40.0 meV per GPa.", "The least direct gap changes by −88 meV when squeezed and by +83 meV when stretched, so its dE/d ln V is 4.28 eV and its dE/dP is −126.6 meV per GPa."]}, "run_times": {"this_property": ["Our DFT code, r²SCAN+rVV10 relaxation in a fixed cell, 5 runs (5 atoms, 432 k-points): from 9 s (2 steps) to 14 s (5 steps) on 16 vCPUs (AMD EPYC), summing to 54 s.", "Our DFT code, r²SCAN+rVV10 single point with band energies, 3 runs (5 atoms, 242 k-points, bands at 41 k-points): 9 to 12 s each on 4 vCPUs (AMD EPYC), summing to 31 s.", "Together these used 16 vCPU-minutes."]}}